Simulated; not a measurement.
{"formula": "C2H3CuN4S", "space_group": "P2_1/c", "property": "Bader charges", "method": {"name": "r²SCAN+rVV10, with Bader's analysis of the density", "program": "our DFT code", "known_error": "In our tests on over 100 crystals, our DFT code's and VASP's mean charges of an element differed by 0.01 e in the median, and by about 0.3 e at most, in perchlorates, where our DFT code's match a calculation with all the electrons."}, "notes": ["Sites are numbered by element in the order of the structure's list, and are given only where an element's atoms differ by 0.05 e or more.", "A Bader charge is not an oxidation state: in a salt it's usually smaller, and in an alloy it also counts how the atoms share the space.", "Our own script averages the atoms' charges, and gives any maximum of the density on a bond between two like atoms of a non-metal or metalloid to those atoms.", "The remaining notes are on the crystal's structure and ground state.", "Another structure of this formula may hold other molecules, as an isomer does, and then isn't a form of the same compound.", "r²SCAN+rVV10 puts Cu's and Ag's filled d levels too high, so such a compound's gap is typically 0.6 to 1.1 eV too narrow, and can close."], "structure": {"cell": {"a": 7.529, "b": 6.457, "c": 10.766, "beta": 117.52}, "sites": [["Cu", "4e", 0.0085, 0.0929, 0.1583], ["C", "4e", 0.2134, 0.0156, 0.4648], ["C", "4e", 0.4313, 0.6934, 0.6193], ["N", "4e", 0.0738, 0.1892, 0.9168], ["N", "4e", 0.1214, 0.1497, 0.359], ["N", "4e", 0.1345, 0.2299, 0.0509], ["N", "4e", 0.223, 0.0847, 0.5841], ["H", "4e", 0.33, 0.6835, 0.6656], ["H", "4e", 0.447, 0.1991, 0.3228], ["H", "4e", 0.4925, 0.5408, 0.6186], ["S", "4e", 0.2963, 0.7244, 0.9389]], "relaxed_in": "r²SCAN+rVV10", "starting_structure": "a measured one from the Crystallography Open Database"}, "values": {"mean_charges_e": {"Cu": 0.73, "C": 0.39, "N": -0.47, "H": 0.08, "S": 0.13}, "charges_of_unlike_sites_e": {"C1": 0.9, "C2": -0.13, "N1": -0.22, "N2": -0.77, "N3": -0.21, "N4": -0.68}, "mean_basin_volumes_Å3": {"Cu": 13.5, "C": 8.4, "N": 11.6, "H": 6.0, "S": 21.7}}, "ground_state": {"method": "r²SCAN+rVV10", "program": "our DFT code", "energy_above_hull_meV_per_atom": 314, "magnetic_order": "none"}, "notes_on_the_results": {"notes": ["The remaining notes are on the crystal's structure and ground state.", "Its volume ends 5% smaller than in the measured structure from which it began. The calculation leaves out thermal and zero-point expansion.", "Another structure of this formula, a measured one (COD 8107007) in space group P2_1/c too but with its atoms arranged differently, lies 28 meV per atom below the crystal."]}, "run_times": {"this_property": ["Our DFT code, r²SCAN+rVV10 single point with Bader charges (44 atoms, 80 k-points): 26 s on 16 vCPUs (AMD EPYC)."]}}